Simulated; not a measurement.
{"molecule": "HfO", "what": "The cross section and rate for the ionisation of hafnium monoxide by electrons, with its polarisability, in the gas", "formula": "HfO", "about": "Each species is calculated as one molecule in vacuum, in its lowest form found. Molecules are chosen to fill series, and some have never been made.", "series": ["The ions of MO, in the gas", "The ions of Hf(O)Hₙ, in the gas", "The ions of HfOFₙ, in the gas", "The ions of HfOClₙ, in the gas", "The ions of HfOBrₙ, in the gas", "The ions of HfOIₙ, in the gas", "The ions of HfO(OH)ₙ, in the gas"], "method": {"structure": "The lowest form found of the neutral, a singlet, from starts that the learned potential OrbMol-v2 proposed. It was relaxed in ωB97X-D3(BJ), in PySCF.", "cross_section": "The binary-encounter-Bethe (BEB) model of Kim and Rudd (Phys. Rev. A 50, 3954), a formula with no fitted constant, on the binding and kinetic energies of Hartree–Fock orbitals from PySCF 2.15.1. Those are in def2-TZVP. The level with the largest share (100%) of the orbital that ωB97X-D3(BJ)'s ion lacks is moved to ωB97M-V's vertical ionisation energy, as is any that lies above that, and the others keep Hartree–Fock's energies, which are often too deep. The rates depend strongly on those levels, so they're rougher than the peak. It's the total over all the ions that a collision gives, but leaves out excitation followed by autoionisation. Orbitals of like energies are listed together. Atoms beyond Ne have that basis uncontracted, and SBKJC core potentials, after Huo and Kim (Chem. Phys. Lett. 319, 576). Ionisation from those cores is left out.", "on_G₀W₀'s_levels": "The same sum, on ωB97X-D3(BJ)'s orbitals in that basis, with their binding energies from PySCF's G₀W₀ (density-fitted, by analytic continuation), and with no level moved. Each estimates a band of the photoelectron spectrum, without spin–orbit coupling, though beyond about 20 eV a real band often breaks up into satellites. Levels that DFT puts deeper than 40 eV only keep DFT's energies, and are marked so. A level's make-up is Löwdin's, in the free atoms' orbitals.", "dipole_and_polarisability": "ωB97M-V without its VV10 term, in PySCF, with all electrons in x2c-TZVPPall and diffuse functions. The polarisability is the electronic part alone, from the dipole in small static fields."}, "checks_against_measurements": ["On 1 measured peak cross section of a transition metal's compound, BEB on Hartree–Fock's levels is off by 0.30 Å² (2.0%), but that is too few to judge. BEB on G₀W₀'s levels is off by 9.7%.", "The rates, and the cross sections away from the peak, aren't checked.", "On 23 measured first photoelectron bands of transition metals' compounds (mostly closed shells), G₀W₀ is off by a mean of 0.25 eV (2.6%) and at most 0.7 eV, which passes the limit of 5% that was set beforehand. Their deeper levels aren't checked.", "On 16 measured polarisabilities (of hydrides, halides, three metallocenes and OsO4), ωB97M-V is off by a mean of 0.31 Å³ (3.6%), which passes the limit of 6% that was set beforehand, as do its trends. It had no case like this one, so this counts as unchecked."], "vertical_ionisation_energy_eV": {"ωB97M-V": 8.03, "PBE0-D3(BJ)": 7.78, "r²SCAN-D4": 7.63, "B2GP-PLYP-D3(BJ)": 7.77, "CCSD(T)": 7.86}, "Hartree–Fock_orbitals_[binding_eV,kinetic_eV,electrons]": [[7.4, 11.8, 2, "moved to the ionisation energy"], [12.6, 51.8, 4], [13.1, 63.2, 2], [31.4, 81.1, 2], [45.8, 43.9, 4], [47.0, 43.4, 2], [82.7, 33.1, 2], [558.3, 794.6, 2]], "BEB_cross_section_Å²": {"10 eV": 0.753, "12 eV": 1.43, "15 eV": 2.55, "20 eV": 4.05, "30 eV": 5.57, "50 eV": 6.41, "70 eV": 6.48, "100 eV": 6.15, "200 eV": 4.83, "500 eV": 2.85, "1000 eV": 1.73}, "its_peak": {"eV": 62, "Å²": 6.5}, "BEB_rate_coefficient_for_Maxwellian_electrons_m³_per_s": {"kT = 2 eV": {"value": 7.5e-16, "with_the_methods'_highest_and_lowest_ionisation_energies": [7.5e-16, 9.9e-16]}, "kT = 3 eV": {"value": 4e-15, "with_the_methods'_highest_and_lowest_ionisation_energies": [4e-15, 4.8e-15]}, "kT = 5 eV": {"value": 1.7e-14, "with_the_methods'_highest_and_lowest_ionisation_energies": [1.7e-14, 2e-14]}, "kT = 10 eV": {"value": 6.4e-14, "with_the_methods'_highest_and_lowest_ionisation_energies": [6.4e-14, 7e-14]}}, "on_G₀W₀'s_levels": {"G₀W₀_levels_[binding_eV,kinetic_eV,electrons,make-up]": [[7.8, 13.1, 2, "85% Hf 6s"], [11.6, 53.3, 4, "77% O 2p, 21% Hf 5d"], [11.6, 63.7, 2, "78% O 2p"], [26.7, 83.0, 2, "80% O 2s"], [41.9, 43.6, 6, "97% Hf 5p", "DFT's"], [74.1, 33.6, 2, "99% Hf 5s", "DFT's"], [522.1, 793.9, 2, "100% O 1s", "DFT's"]], "BEB_cross_section_Å²": {"8 eV": 0.0921, "10 eV": 0.889, "12 eV": 1.65, "15 eV": 3.0, "20 eV": 4.6, "30 eV": 6.2, "50 eV": 7.14, "70 eV": 7.2, "100 eV": 6.84, "200 eV": 5.35, "500 eV": 3.14, "1000 eV": 1.91}, "its_peak": {"eV": 62, "Å²": 7.23}, "BEB_rate_coefficient_for_Maxwellian_electrons_m³_per_s": {"kT = 2 eV": 9.1e-16, "kT = 3 eV": 4.7e-15, "kT = 5 eV": 2e-14, "kT = 10 eV": 7.3e-14}, "agreement": "Its first level, at 7.76 eV, is 3% below ωB97M-V's vertical ionisation energy. Its peak is 11% above that on Hartree–Fock's levels, and its rate at kT = 3 eV is 18% above theirs."}, "in_ωB97M-V": {"dipole_moment_D": 3.73, "mean_polarisability_Å³": 12.0}, "atoms_in_ωB97X-D3(BJ)_Å": "Hf 0.000 0.000 0.000; O 0.343 0.690 1.541", "run_times": ["ωB97X-D3(BJ) relaxations of a neutral species, with its vibrations, and its single points in four functionals and with spin–orbit coupling, and its ions at that structure, its Hartree–Fock orbitals and its dipole in small fields, in PySCF (2 atoms): 233 s on 4 vCPUs (AMD EPYC).", "ωB97X-D3(BJ) single points of a neutral and its cation, with the neutral's Hartree–Fock orbitals and G0W0 levels, in PySCF (2 atoms): 7 s on 4 vCPUs (AMD EPYC)."]}